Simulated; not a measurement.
{"formula": "Ni7Sn2GeAs2", "space_group": "I4/mmm", "property": "band gap", "method": {"name": "HSE06, without phonons or spin–orbit coupling, but for the values that name the coupling", "program": "dft", "known_error": "In our tests HSE06 closed several narrow gaps, of up to 0.3 eV, and an optical one of 0.75 eV. A zero can also be false where the real crystal has a lower symmetry."}, "values": {"band_gap_eV": 0.0, "band_gap_with_spin_orbit_eV": 0.0}, "structure": {"cell": {"a": 3.547, "c": 28.792}, "sites": [["Ni", "2a", 0, 0, 0], ["Ni", "4e", 0, 0, 0.1922], ["Ni", "8g", 0, 0.5, 0.0615], ["Sn", "4e", 0, 0, 0.2873], ["Ge", "2b", 0, 0, 0.5], ["As", "4e", 0, 0, 0.1127]], "relaxed_in": "r²SCAN", "starting_structure": "a calculated one from the Alexandria database"}, "ground_state": {"method": "r²SCAN", "program": "dft", "energy_above_hull_meV_per_atom": 70, "band_gap_eV": 0.0, "band_gap_with_spin_orbit_eV": 0.0, "magnetic_order": "none"}, "notes_on_the_results": {"notes": ["When HSE06 is made self-consistent with spin–orbit coupling, there is still no gap."]}, "run_times": {"this_property": ["HSE06 single point with band energies (12 atoms, 81 k-points, bands at 4 k-points): 45 s on 16 vCPUs (Intel Xeon).", "r²SCAN+SOC single point with band energies (12 atoms, 200 k-points, with a search for the band edges over many further k-points): 20 s on 16 vCPUs (Intel Xeon).", "HSE06+SOC single point with band energies (12 atoms, 81 k-points, bands at 3 k-points): 2.7 min on 32 vCPUs (Intel Xeon).", "Together these used 1.7 vCPU-hours."]}}